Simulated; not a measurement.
{"formula": "YB12", "space_group": "Fm-3m", "property": "dilute substitutional solute", "of": {"solute": "Cu"}, "method": {"name": "r²SCAN supercell, relaxed in a fixed cell and corrected for its strain", "program": "dft", "known_error": "In pure non-magnetic metals, plain r²SCAN missed 22 measured heats of solution by 0.13 eV on average and up to 0.5, 32 changes of volume by 0.6 Å³ and up to 3.8, with transition metals' the worst, and 18 bindings with a vacancy by 0.07 eV and up to 0.2, and all three heats at saturation were 0.3 to 0.7 eV too high; no compound was checked."}, "notes": ["One atom of Cu took the place of one of Y or B in a supercell of 104 atoms that repeats every 10.6 Å, and the atoms were relaxed in the fixed cell. Each of two unlike sites was calculated.", "Only the kinds of vacancy beside the solute were calculated, and the host's commonest may be another."], "structure": {"cell": {"a": 7.491}, "sites": [["Y", "4a", 0, 0, 0], ["B", "48i", 0.5, 0.1689, 0.1689]], "relaxed_in": "r²SCAN", "starting_structure": "a measured one from the Crystallography Open Database"}, "values": {"replaces": "Y", "heat_of_solution_from_its_element_eV": 2.71, "chemical_potential_of_the_replaced_atom_for_that_heat_from_its_element_eV": -3.45, "heat_of_solution_at_saturation_eV": 2.71, "change_of_volume_Å3_per_solute_atom": -1.1, "strongest_binding_with_a_neighbouring_vacancy_eV": 0.66, "that_vacancy_is_of": "B"}, "ground_state": {"method": "r²SCAN", "program": "dft", "energy_above_hull_meV_per_atom": 0, "magnetic_order": "none"}, "notes_on_the_results": {"notes": ["Its heat of solution on Y is 2.71 eV, counted from fcc Cu (space group Fm-3m). That is for the growth of the host that favours the solute most, with a chemical potential, counted from the element at 0 K, of −3.45 eV for Y, in equilibrium with elemental B. The heat would be 3.76 eV on B, in the growth that favours each. So those differences needn't be site preferences. The Cu prefers the site of Y to that of B by 1.07 eV where the host is grown poorest in Y, and the site of Y to that of B by 0.83 eV where it is poorest in B. None of the compounds of Cu that were calculated would form first in that growth, so the heat at saturation is the same. The higher the heat at saturation, the less dissolves.", "With the Cu on Y, relaxing moves the nearest atoms: 24 B by under 0.01 Å on average. The Cu ends 0.88 Å off the site, and as nearest neighbours has 6 B at 2.20 Å. By the cell's stress and the host's bulk modulus, each atom of Cu would shrink the crystal by 1.1 Å³, or 14% of a mean atom's volume. The Cu has next to no moment.", "On B the Cu would change the volume by +7.6 Å³, and has 5 B at 1.92 to 2.03 Å.", "Its binding energy with a vacancy of B at 2.78 Å is 0.66 eV, so they attract. There the Cu, which is on Y, moves 0.10 Å towards the empty site. That is counted from the solute and the vacancy in cells of their own, with every cell corrected for its strain.", "No site between the atoms was calculated. Each cell was relaxed again after the Cu, or a lone vacancy's neighbour, had been pushed 0.3 Å off its place, so that no symmetry could hold it. That lowered the cell's energy by 0.67 eV for the lone Cu on Y and 0.04 eV for the lone Cu on B, and the results above are for those forms. A lower form may still have been missed. Zero-point motion and the entropy of vibrations are left out."]}, "run_times": {"this_property": ["Choice of a supercell: 2 s on 16 vCPUs (Intel Xeon).", "r²SCAN single point, 3 runs (13 atoms, 12×12×12 k-mesh): 9 s each on 4 vCPUs (AMD EPYC), summing to 27 s.", "r²SCAN single point, 11 runs: from 15 s (104 atoms, 3×3×3 k-mesh, spin-polarised) to 4.5 min (104 atoms, 6×6×6 k-mesh) on 16 vCPUs (AMD EPYC), summing to 19 min.", "r²SCAN relaxation in a fixed cell, 14 runs (3×3×3 k-mesh): from 12 s (104 atoms, 4 steps) to 80 s (104 atoms, 9 steps) on 16 vCPUs (AMD EPYC), summing to 10 min.", "Together these used 7.9 vCPU-hours.", "Its runs, timed or not, include those on the perfect crystal, but not any shared ones behind its elements' energies and its competing phases."]}}